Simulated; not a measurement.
{"material": "amorphous Ga₀.₆Ta₀.₄O₁.₁₆N₀.₅ on GaN", "family": "amorphous insulators on GaN and silicon carbide", "design": {"channel": "GaN", "host": "Ga", "guest": "Ta", "share": 0.4, "nitrogen": 0.3}, "what": "one periodic stack of amorphous Ga₀.₆Ta₀.₄O₁.₁₆N₀.₅ and GaN(0001), with two interfaces", "formula": "Ga147Ta18H18N145O57", "method": "Quenched from the melt with the learned potential PET-MAD, and partly relaxed in r²SCAN with the channel's inner planes held. The barriers use this stack's line-up, HSE06 edges for the channel, and dielectric-dependent PBE0 edges for the vibrating glass. The channel is two mirrored halves, whose backs are capped with hydrogen and face each other across a gap.", "check_against_measurements": {"summary": "Barriers for holes were compared with 18 photoemission values from three groups, mostly of simple oxides on GaN. A change of insulator within one group's values was 0.63 eV off, against 1.03 eV for predicting no change, but among the metal oxides alone it was hardly better than predicting no change. Barriers for electrons failed the same check (1.6 eV off, no better than no change), and oxynitrides, the interface's own dipole and the other properties are unchecked.", "properties": {"barrier for holes": {"bar": "missed, with an error in a change of 0.63 eV, where 0.5 was allowed and predicting no change gives 1.03", "least_change_taken_as_resolved": "0.65 eV"}}, "failed": {"barrier for electrons": "an error in a change of 1.63 eV, against a bar of 0.50 and 1.60 for predicting no change"}}, "known_limit": "Against 12 measured cases on GaN and SiC, ten of this method's conduction edges were within about 0.8 eV, as often high as low. MgO's was about 3 eV too low, and that of an oxide of Al and Ti 1.5 eV too high. So a change in the barrier for electrons between insulators was no better than predicting none.", "caveats": ["By our own rule, a cell is partly crystallised if its cations' strongest Bragg peak is over half a perfect crystal's. Glassy ones have 0.15 to 0.4 of it, and some lie between.", "The hybrid's gaps of these glasses can miss those of real films by about 2 eV either way. Silica's is 9.9 eV against a measured 8.9 (Afanas'ev and Stesmans, 2000), and MgO's barriers on GaN are 2.3 eV for holes and 0.1 for electrons, against a measured 1.2 and 2.8 (Supardan and colleagues, 2019)."], "against_photoemission": "This very pair wasn't compared. In the check's Ga₂O₃ on GaN, the insulator's conduction edge over the channel's valence edge is 0.38 eV below one group's measured value, and the barrier for holes is within 0.1 eV of one group's measured value. Nitrogen moves the valence edge, and this design may miss by another amount.", "quench_ps": 13.8, "partly_crystallised": false, "strongest_bragg_peak_of_the_cations": 0.267, "barriers_ev": {"electrons": 0.986, "holes": 0.291}, "r2scan_gap_at_one_k_point_ev": 2.333, "largest_force_left_ev_angstrom": 0.093, "structure_from_learned_potential": {"lattice_angstrom": [[9.567, 5.524, 0.0], [-9.567, 5.524, 0.0], [0.0, 0.0, 46.838]], "sites_fractional": [["Ga", 0.0001, 0.5012, 0.5986], ["Ga", 0.1668, 0.8303, 0.6014], ["Ga", 0.9981, 0.0039, 0.6011], ["Ga", 0.1601, 0.3283, 0.5975], ["Ga", 0.3324, 0.663, 0.5972], ["Ga", 0.3301, 0.1635, 0.5975], ["Ga", 0.4935, 0.4965, 0.5984], ["Ga", 0.6667, 0.8338, 0.5984], ["Ga", 0.4967, 0.998, 0.5967], ["Ga", 0.6643, 0.3335, 0.5991], ["Ga", 0.8257, 0.6658, 0.6004], ["Ga", 0.8264, 0.1687, 0.6006], ["N", 0.166, 0.6673, 0.5854], ["N", 0.3279, 0.9944, 0.5847], ["N", 0.1631, 0.1643, 0.5848], ["N", 0.3272, 0.495, 0.5846], ["N", 0.499, 0.8299, 0.5846], ["N", 0.4973, 0.3299, 0.5851], ["N", 0.6625, 0.6655, 0.585], ["N", 0.8333, 0.0044, 0.5859], ["N", 0.663, 0.1676, 0.585], ["N", 0.8325, 0.5029, 0.586], ["N", 0.9981, 0.8329, 0.5882], ["N", 0.9938, 0.3319, 0.5852], ["Ga", 0.1664, 0.6673, 0.5436], ["Ga", 0.3321, 0.9987, 0.5434], ["Ga", 0.1657, 0.1659, 0.5434], ["Ga", 0.3327, 0.4992, 0.5431], ["Ga", 0.5004, 0.8327, 0.5432], ["Ga", 0.5, 0.3327, 0.5435], ["Ga", 0.6665, 0.6667, 0.5436], ["Ga", 0.834, 0.0013, 0.5441], ["Ga", 0.667, 0.1673, 0.5435], ["Ga", 0.8333, 0.5008, 0.544], ["Ga", 0.0, 0.8335, 0.5449], ["Ga", 0.9986, 0.3328, 0.5436], ["N", 0.0, 0.5, 0.5299], ["N", 0.1667, 0.8333, 0.5299], ["N", 0.0, 0.0, 0.5299], ["N", 0.1667, 0.3333, 0.5299], ["N", 0.3333, 0.6667, 0.5299], ["N", 0.3333, 0.1667, 0.5299], ["N", 0.5, 0.5, 0.5299], ["N", 0.6667, 0.8333, 0.5299], ["N", 0.5, 0.0, 0.5299], ["N", 0.6667, 0.3333, 0.5299], ["N", 0.8333, 0.6667, 0.5299], ["N", 0.8333, 0.1667, 0.5299], ["Ga", 0.0, 0.5, 0.4881], ["Ga", 0.1667, 0.8333, 0.4881], ["Ga", 0.0, 0.0, 0.4881], ["Ga", 0.1667, 0.3333, 0.4881], ["Ga", 0.3333, 0.6667, 0.4881], ["Ga", 0.3333, 0.1667, 0.4881], ["Ga", 0.5, 0.5, 0.4881], ["Ga", 0.6667, 0.8333, 0.4881], ["Ga", 0.5, 0.0, 0.4881], ["Ga", 0.6667, 0.3333, 0.4881], ["Ga", 0.8333, 0.6667, 0.4881], ["Ga", 0.8333, 0.1667, 0.4881], ["N", 0.1667, 0.6667, 0.4745], ["N", 0.3333, 1.0, 0.4745], ["N", 0.1667, 0.1667, 0.4745], ["N", 0.3333, 0.5, 0.4745], ["N", 0.5, 0.8333, 0.4745], ["N", 0.5, 0.3333, 0.4745], ["N", 0.6667, 0.6667, 0.4745], ["N", 0.8333, 1.0, 0.4745], ["N", 0.6667, 0.1667, 0.4745], ["N", 0.8333, 0.5, 0.4745], ["N", 0.0, 0.8333, 0.4745], ["N", 1.0, 0.3333, 0.4745], ["Ga", 0.1667, 0.6667, 0.4327], ["Ga", 0.3333, 1.0, 0.4327], ["Ga", 0.1667, 0.1667, 0.4327], ["Ga", 0.3333, 0.5, 0.4327], ["Ga", 0.5, 0.8333, 0.4327], ["Ga", 0.5, 0.3333, 0.4327], ["Ga", 0.6667, 0.6667, 0.4327], ["Ga", 0.8333, 1.0, 0.4327], ["Ga", 0.6667, 0.1667, 0.4327], ["Ga", 0.8333, 0.5, 0.4327], ["Ga", 0.0, 0.8333, 0.4327], ["Ga", 1.0, 0.3333, 0.4327], ["N", 0.0, 0.5, 0.419], ["N", 0.1667, 0.8333, 0.419], ["N", 0.0, 0.0, 0.419], ["N", 0.1667, 0.3333, 0.419], ["N", 0.3333, 0.6667, 0.419], ["N", 0.3333, 0.1667, 0.419], ["N", 0.5, 0.5, 0.419], ["N", 0.6667, 0.8333, 0.419], ["N", 0.5, 0.0, 0.419], ["N", 0.6667, 0.3333, 0.419], ["N", 0.8333, 0.6667, 0.419], ["N", 0.8333, 0.1667, 0.419], ["Ga", 0.0, 0.5, 0.3772], ["Ga", 0.1667, 0.8333, 0.3772], ["Ga", 0.0, 0.0, 0.3772], ["Ga", 0.1667, 0.3333, 0.3772], ["Ga", 0.3333, 0.6667, 0.3772], ["Ga", 0.3333, 0.1667, 0.3772], ["Ga", 0.5, 0.5, 0.3772], ["Ga", 0.6667, 0.8333, 0.3772], ["Ga", 0.5, 0.0, 0.3772], ["Ga", 0.6667, 0.3333, 0.3772], ["Ga", 0.8333, 0.6667, 0.3772], ["Ga", 0.8333, 0.1667, 0.3772], ["N", 0.1667, 0.6667, 0.3636], ["N", 0.3333, 1.0, 0.3636], ["N", 0.1667, 0.1667, 0.3636], ["N", 0.3333, 0.5, 0.3636], ["N", 0.5, 0.8333, 0.3636], ["N", 0.5, 0.3333, 0.3636], ["N", 0.6667, 0.6667, 0.3636], ["N", 0.8333, 1.0, 0.3636], ["N", 0.6667, 0.1667, 0.3636], ["N", 0.8333, 0.5, 0.3636], ["N", 0.0, 0.8333, 0.3636], ["N", 1.0, 0.3333, 0.3636], ["H", 0.3333, 1.0, 0.3418], ["H", 0.1667, 0.1667, 0.3418], ["H", 0.3333, 0.5, 0.3418], ["H", 0.5, 0.8333, 0.3418], ["H", 0.6667, 0.6667, 0.3418], ["H", 0.6667, 0.1667, 0.3418], ["H", 0.8333, 0.5, 0.3418], ["H", 0.0, 0.8333, 0.3418], ["H", 1.0, 0.3333, 0.3418], ["Ga", 0.0069, 0.5008, 0.9995], ["Ga", 0.1698, 0.8323, 0.9982], ["Ga", 0.9965, 0.9927, 0.0003], ["Ga", 0.1719, 0.3343, 0.0009], ["Ga", 0.3357, 0.6653, 0.999], ["Ga", 0.3422, 0.1678, 0.0025], ["Ga", 0.5075, 0.5013, 0.9993], ["Ga", 0.6659, 0.8339, 0.002], ["Ga", 0.4989, 0.9994, 0.9989], ["Ga", 0.67, 0.3319, 0.9996], ["Ga", 0.8348, 0.6636, 0.0027], ["Ga", 0.843, 0.1684, 0.9988], ["N", 0.1701, 0.6668, 0.0132], ["N", 0.3335, 0.996, 0.0148], ["N", 0.168, 0.163, 0.0126], ["N", 0.3391, 0.5001, 0.0132], ["N", 0.4993, 0.8329, 0.0137], ["N", 0.5082, 0.3379, 0.0143], ["N", 0.6686, 0.6679, 0.0146], ["N", 0.8341, 0.0003, 0.0143], ["N", 0.6708, 0.1652, 0.0118], ["N", 0.8381, 0.4976, 0.0137], ["N", 0.0031, 0.8309, 0.0137], ["N", 0.0068, 0.3359, 0.0142], ["Ga", 0.1672, 0.667, 0.0549], ["Ga", 0.3332, 0.9984, 0.0557], ["Ga", 0.1667, 0.1661, 0.0552], ["Ga", 0.3345, 0.5006, 0.0551], ["Ga", 0.4993, 0.8333, 0.0553], ["Ga", 0.5018, 0.3348, 0.0557], ["Ga", 0.6663, 0.6665, 0.0559], ["Ga", 0.8334, 0.0006, 0.0557], ["Ga", 0.6671, 0.1661, 0.0545], ["Ga", 0.8342, 0.4992, 0.0555], ["Ga", 0.0014, 0.8335, 0.0554], ["Ga", 0.0008, 0.3339, 0.0555], ["N", 0.0, 0.5, 0.0691], ["N", 0.1667, 0.8333, 0.0691], ["N", 0.0, 0.0, 0.0691], ["N", 0.1667, 0.3333, 0.0691], ["N", 0.3333, 0.6667, 0.0691], ["N", 0.3333, 0.1667, 0.0691], ["N", 0.5, 0.5, 0.0691], ["N", 0.6667, 0.8333, 0.0691], ["N", 0.5, 0.0, 0.0691], ["N", 0.6667, 0.3333, 0.0691], ["N", 0.8333, 0.6667, 0.0691], ["N", 0.8333, 0.1667, 0.0691], ["Ga", 0.0, 0.5, 0.1109], ["Ga", 0.1667, 0.8333, 0.1109], ["Ga", 0.0, 0.0, 0.1109], ["Ga", 0.1667, 0.3333, 0.1109], ["Ga", 0.3333, 0.6667, 0.1109], ["Ga", 0.3333, 0.1667, 0.1109], ["Ga", 0.5, 0.5, 0.1109], ["Ga", 0.6667, 0.8333, 0.1109], ["Ga", 0.5, 0.0, 0.1109], ["Ga", 0.6667, 0.3333, 0.1109], ["Ga", 0.8333, 0.6667, 0.1109], ["Ga", 0.8333, 0.1667, 0.1109], ["N", 0.1667, 0.6667, 0.1246], ["N", 0.3333, 1.0, 0.1246], ["N", 0.1667, 0.1667, 0.1246], ["N", 0.3333, 0.5, 0.1246], ["N", 0.5, 0.8333, 0.1246], ["N", 0.5, 0.3333, 0.1246], ["N", 0.6667, 0.6667, 0.1246], ["N", 0.8333, 1.0, 0.1246], ["N", 0.6667, 0.1667, 0.1246], ["N", 0.8333, 0.5, 0.1246], ["N", 0.0, 0.8333, 0.1246], ["N", 1.0, 0.3333, 0.1246], ["Ga", 0.1667, 0.6667, 0.1664], ["Ga", 0.3333, 1.0, 0.1664], ["Ga", 0.1667, 0.1667, 0.1664], ["Ga", 0.3333, 0.5, 0.1664], ["Ga", 0.5, 0.8333, 0.1664], ["Ga", 0.5, 0.3333, 0.1664], ["Ga", 0.6667, 0.6667, 0.1664], ["Ga", 0.8333, 1.0, 0.1664], ["Ga", 0.6667, 0.1667, 0.1664], ["Ga", 0.8333, 0.5, 0.1664], ["Ga", 0.0, 0.8333, 0.1664], ["Ga", 1.0, 0.3333, 0.1664], ["N", 0.0, 0.5, 0.18], ["N", 0.1667, 0.8333, 0.18], ["N", 0.0, 0.0, 0.18], ["N", 0.1667, 0.3333, 0.18], ["N", 0.3333, 0.6667, 0.18], ["N", 0.3333, 0.1667, 0.18], ["N", 0.5, 0.5, 0.18], ["N", 0.6667, 0.8333, 0.18], ["N", 0.5, 0.0, 0.18], ["N", 0.6667, 0.3333, 0.18], ["N", 0.8333, 0.6667, 0.18], ["N", 0.8333, 0.1667, 0.18], ["Ga", 0.0, 0.5, 0.2218], ["Ga", 0.1667, 0.8333, 0.2218], ["Ga", 0.0, 0.0, 0.2218], ["Ga", 0.1667, 0.3333, 0.2218], ["Ga", 0.3333, 0.6667, 0.2218], ["Ga", 0.3333, 0.1667, 0.2218], ["Ga", 0.5, 0.5, 0.2218], ["Ga", 0.6667, 0.8333, 0.2218], ["Ga", 0.5, 0.0, 0.2218], ["Ga", 0.6667, 0.3333, 0.2218], ["Ga", 0.8333, 0.6667, 0.2218], ["Ga", 0.8333, 0.1667, 0.2218], ["N", 0.1667, 0.6667, 0.2355], ["N", 0.3333, 1.0, 0.2355], ["N", 0.1667, 0.1667, 0.2355], ["N", 0.3333, 0.5, 0.2355], ["N", 0.5, 0.8333, 0.2355], ["N", 0.5, 0.3333, 0.2355], ["N", 0.6667, 0.6667, 0.2355], ["N", 0.8333, 1.0, 0.2355], ["N", 0.6667, 0.1667, 0.2355], ["N", 0.8333, 0.5, 0.2355], ["N", 0.0, 0.8333, 0.2355], ["N", 1.0, 0.3333, 0.2355], ["H", 0.3333, 1.0, 0.2572], ["H", 0.1667, 0.1667, 0.2572], ["H", 0.3333, 0.5, 0.2572], ["H", 0.5, 0.8333, 0.2572], ["H", 0.6667, 0.6667, 0.2572], ["H", 0.6667, 0.1667, 0.2572], ["H", 0.8333, 0.5, 0.2572], ["H", 0.0, 0.8333, 0.2572], ["H", 1.0, 0.3333, 0.2572], ["O", 0.1349, 0.317, 0.6371], ["O", 0.0199, 0.331, 0.6832], ["N", 0.0226, 0.7841, 0.7916], ["O", 0.4493, 0.1403, 0.7936], ["N", 0.1851, 0.8355, 0.9573], ["Ga", 0.2401, 0.651, 0.7233], ["O", 0.7413, 0.8755, 0.7431], ["O", 0.3076, 0.4605, 0.6873], ["O", 0.1866, 0.632, 0.6843], ["O", 0.206, 0.1047, 0.9299], ["O", 0.4833, 0.9761, 0.9593], ["Ga", 0.0377, 0.3131, 0.7224], ["N", 0.1771, 0.8214, 0.6455], ["O", 0.7013, 0.0463, 0.8621], ["Ga", 0.4486, 0.277, 0.7696], ["O", 0.2083, 0.4373, 0.8481], ["Ta", 0.5742, 0.8149, 0.7136], ["Ga", 0.6262, 0.4846, 0.6534], ["Ga", 0.1157, 0.8026, 0.8308], ["O", 0.5729, 0.396, 0.9054], ["Ga", 0.653, 0.9951, 0.6572], ["O", 0.8101, 0.5643, 0.7453], ["O", 0.2884, 0.2217, 0.8749], ["O", 0.6556, 0.8271, 0.9613], ["O", 0.6003, 0.4463, 0.6919], ["O", 0.5604, 0.4095, 0.7954], ["O", 0.7144, 0.189, 0.7877], ["O", 0.009, 0.5018, 0.6386], ["Ga", 0.1896, 0.8413, 0.767], ["Ta", 0.4774, 0.3359, 0.8699], ["O", 0.1273, 0.6377, 0.8301], ["O", 0.5975, 0.2889, 0.7471], ["Ta", 0.8381, 0.6237, 0.7845], ["Ga", 0.741, 0.8628, 0.7833], ["N", 0.4977, 0.5044, 0.8505], ["O", 0.8056, 0.6583, 0.9634], ["Ta", 0.8688, 0.1875, 0.8772], ["N", 0.2212, 0.6932, 0.9012], ["O", 0.1643, 0.4701, 0.7407], ["Ga", 0.8939, 0.1901, 0.7845], ["O", 0.7151, 0.363, 0.9599], ["O", 0.3064, 0.905, 0.8494], ["N", 0.357, 0.335, 0.744], ["Ta", 0.0691, 0.1519, 0.9404], ["Ta", 0.7111, 0.5021, 0.9342], ["O", 0.5131, 0.4969, 0.9592], ["O", 0.7641, 0.7067, 0.9134], ["O", 0.3587, 0.4989, 0.9055], ["O", 0.3844, 0.0036, 0.9052], ["Ta", 0.2302, 0.1513, 0.7283], ["Ga", 0.1151, 0.0934, 0.8611], ["Ga", 0.8402, 0.3573, 0.6575], ["Ga", 0.2046, 0.3967, 0.8087], ["Ga", 0.3667, 0.0727, 0.8295], ["O", 0.7507, 0.8166, 0.8549], ["Ga", 0.6353, 0.2897, 0.8098], ["N", 0.0249, 0.3611, 0.8001], ["O", 0.9056, 0.3535, 0.8586], ["O", 0.6849, 0.3616, 0.6388], ["Ga", 0.5371, 0.5525, 0.8094], ["O", 0.1704, 0.7579, 0.7336], ["N", 0.8178, 0.469, 0.809], ["Ga", 0.6297, 0.8781, 0.8444], ["N", 0.3718, 0.554, 0.7935], ["N", 0.7133, 0.689, 0.7949], ["O", 0.0231, 0.5047, 0.9589], ["Ga", 0.9582, 0.1566, 0.6594], ["O", 0.5713, 0.9755, 0.7371], ["N", 0.8815, 0.5066, 0.6861], ["O", 0.4069, 0.1644, 0.9665], ["N", 0.4345, 0.7445, 0.851], ["Ga", 0.5017, 0.83, 0.9443], ["Ga", 0.3951, 0.7402, 0.806], ["Ga", 0.1757, 0.667, 0.9406], ["N", 0.3388, 0.6568, 0.9576], ["O", 0.4948, 0.9771, 0.6353], ["Ga", 0.354, 0.8198, 0.6559], ["O", 0.7135, 0.251, 0.7071], ["Ta", 0.3155, 0.0153, 0.941], ["O", 0.9004, 0.2072, 0.9612], ["O", 0.5976, 0.8659, 0.805], ["N", 0.1972, 0.0246, 0.7599], ["Ta", 0.734, 0.436, 0.7131], ["O", 0.2921, 0.1151, 0.6354], ["N", 0.9122, 0.0282, 0.7911], ["O", 0.9914, 0.1507, 0.8539], ["O", 0.9499, 0.7099, 0.8547], ["O", 0.0121, 0.9464, 0.8871], ["N", 0.4206, 0.6731, 0.7324], ["Ta", 0.8637, 0.78, 0.8772], ["O", 0.6945, 0.86, 0.6378], ["Ta", 0.0947, 0.0425, 0.7933], ["N", 0.0004, 0.0113, 0.6431], ["Ta", 0.3675, 0.5562, 0.8677], ["O", 0.9806, 0.8226, 0.6804], ["Ga", 0.3483, 0.4997, 0.7513], ["O", 0.521, 0.8466, 0.9058], ["N", 0.8244, 0.004, 0.6857], ["Ga", 0.8705, 0.3417, 0.9421], ["Ta", 0.1561, 0.9871, 0.6594], ["O", 0.8064, 0.2435, 0.9095], ["N", 0.0668, 0.155, 0.7241], ["O", 0.3208, 0.6491, 0.6372], ["O", 0.4792, 0.4779, 0.6366], ["Ga", 0.8071, 0.8153, 0.9475], ["Ga", 0.3594, 0.5021, 0.9447], ["O", 0.6722, 0.7302, 0.6925], ["Ta", 0.6721, 0.1612, 0.7451], ["N", 0.5, 0.8687, 0.6827], ["Ga", 0.8721, 0.0369, 0.7247], ["N", 0.9595, 0.9803, 0.9601], ["O", 0.2067, 0.235, 0.7993], ["Ta", 0.9745, 0.4626, 0.8254], ["O", 0.9948, 0.1715, 0.9073], ["N", 0.5323, 0.2339, 0.846], ["O", 0.2543, 0.0762, 0.6931], ["N", 0.8086, 0.1763, 0.6423], ["N", 0.1601, 0.0062, 0.8302], ["O", 0.8589, 0.5177, 0.9167], ["Ga", 0.0354, 0.6572, 0.6678], ["O", 0.7865, 0.664, 0.6405], ["Ta", 0.3689, 0.8415, 0.884], ["Ta", 0.8184, 0.8324, 0.6663], ["Ta", 0.2031, 0.4796, 0.6621], ["O", 0.1987, 0.331, 0.9601], ["O", 0.3123, 0.8335, 0.7925], ["N", 0.8668, 0.1985, 0.7435]]}, "structure_after_r2scan": {"lattice_angstrom": [[9.567, 5.524, 0.0], [-9.567, 5.524, 0.0], [0.0, 0.0, 46.838]], "sites_fractional": [["Ga", 0.0004, 0.5019, 0.5983], ["Ga", 0.167, 0.8312, 0.6019], ["Ga", 0.9986, 0.0053, 0.6013], ["Ga", 0.1613, 0.3302, 0.5975], ["Ga", 0.3328, 0.6639, 0.5976], ["Ga", 0.3291, 0.163, 0.598], ["Ga", 0.4939, 0.4976, 0.5984], ["Ga", 0.6669, 0.8351, 0.5986], ["Ga", 0.4974, 0.9992, 0.5969], ["Ga", 0.6643, 0.3345, 0.5991], ["Ga", 0.8261, 0.6671, 0.6004], ["Ga", 0.8272, 0.17, 0.6007], ["N", 0.1667, 0.6686, 0.5855], ["N", 0.3281, 0.9948, 0.5849], ["N", 0.1636, 0.1657, 0.5849], ["N", 0.3281, 0.4966, 0.5845], ["N", 0.4993, 0.8308, 0.5847], ["N", 0.4966, 0.3299, 0.5853], ["N", 0.663, 0.6668, 0.5851], ["N", 0.8336, 0.0053, 0.5859], ["N", 0.6633, 0.1687, 0.585], ["N", 0.8326, 0.504, 0.5859], ["N", 0.9986, 0.834, 0.5882], ["N", 0.9948, 0.3329, 0.5851], ["Ga", 0.1667, 0.6677, 0.5438], ["Ga", 0.3321, 0.9987, 0.5436], ["Ga", 0.1658, 0.1661, 0.5436], ["Ga", 0.3328, 0.4995, 0.5432], ["Ga", 0.5004, 0.8328, 0.5433], ["Ga", 0.4997, 0.3326, 0.5437], ["Ga", 0.6665, 0.667, 0.5437], ["Ga", 0.8341, 0.0015, 0.5442], ["Ga", 0.667, 0.1674, 0.5436], ["Ga", 0.8333, 0.501, 0.544], ["Ga", 0.0001, 0.8336, 0.5451], ["Ga", 0.9987, 0.3328, 0.5437], ["N", 0.0, 0.5, 0.5299], ["N", 0.1667, 0.8333, 0.5299], ["N", 0.0, 0.0, 0.5299], ["N", 0.1667, 0.3333, 0.5299], ["N", 0.3333, 0.6667, 0.5299], ["N", 0.3333, 0.1667, 0.5299], ["N", 0.5, 0.5, 0.5299], ["N", 0.6667, 0.8333, 0.5299], ["N", 0.5, 0.0, 0.5299], ["N", 0.6667, 0.3333, 0.5299], ["N", 0.8333, 0.6667, 0.5299], ["N", 0.8333, 0.1667, 0.5299], ["Ga", 0.0, 0.5, 0.4881], ["Ga", 0.1667, 0.8333, 0.4881], ["Ga", 0.0, 0.0, 0.4881], ["Ga", 0.1667, 0.3333, 0.4881], ["Ga", 0.3333, 0.6667, 0.4881], ["Ga", 0.3333, 0.1667, 0.4881], ["Ga", 0.5, 0.5, 0.4881], ["Ga", 0.6667, 0.8333, 0.4881], ["Ga", 0.5, 0.0, 0.4881], ["Ga", 0.6667, 0.3333, 0.4881], ["Ga", 0.8333, 0.6667, 0.4881], ["Ga", 0.8333, 0.1667, 0.4881], ["N", 0.1667, 0.6667, 0.4745], ["N", 0.3333, 1.0, 0.4745], ["N", 0.1667, 0.1667, 0.4745], ["N", 0.3333, 0.5, 0.4745], ["N", 0.5, 0.8333, 0.4745], ["N", 0.5, 0.3333, 0.4745], ["N", 0.6667, 0.6667, 0.4745], ["N", 0.8333, 1.0, 0.4745], ["N", 0.6667, 0.1667, 0.4745], ["N", 0.8333, 0.5, 0.4745], ["N", 0.0, 0.8333, 0.4745], ["N", 1.0, 0.3333, 0.4745], ["Ga", 0.1667, 0.6667, 0.4327], ["Ga", 0.3333, 1.0, 0.4327], ["Ga", 0.1667, 0.1667, 0.4327], ["Ga", 0.3333, 0.5, 0.4327], ["Ga", 0.5, 0.8333, 0.4327], ["Ga", 0.5, 0.3333, 0.4327], ["Ga", 0.6667, 0.6667, 0.4327], ["Ga", 0.8333, 1.0, 0.4327], ["Ga", 0.6667, 0.1667, 0.4327], ["Ga", 0.8333, 0.5, 0.4327], ["Ga", 0.0, 0.8333, 0.4327], ["Ga", 1.0, 0.3333, 0.4327], ["N", 0.0, 0.5, 0.419], ["N", 0.1667, 0.8333, 0.419], ["N", 0.0, 0.0, 0.419], ["N", 0.1667, 0.3333, 0.419], ["N", 0.3333, 0.6667, 0.419], ["N", 0.3333, 0.1667, 0.419], ["N", 0.5, 0.5, 0.419], ["N", 0.6667, 0.8333, 0.419], ["N", 0.5, 0.0, 0.419], ["N", 0.6667, 0.3333, 0.419], ["N", 0.8333, 0.6667, 0.419], ["N", 0.8333, 0.1667, 0.419], ["Ga", 0.0, 0.5, 0.3772], ["Ga", 0.1667, 0.8333, 0.3772], ["Ga", 0.0, 0.0, 0.3772], ["Ga", 0.1667, 0.3333, 0.3772], ["Ga", 0.3333, 0.6667, 0.3772], ["Ga", 0.3333, 0.1667, 0.3772], ["Ga", 0.5, 0.5, 0.3772], ["Ga", 0.6667, 0.8333, 0.3772], ["Ga", 0.5, 0.0, 0.3772], ["Ga", 0.6667, 0.3333, 0.3772], ["Ga", 0.8333, 0.6667, 0.3772], ["Ga", 0.8333, 0.1667, 0.3772], ["N", 0.1667, 0.6667, 0.3636], ["N", 0.3333, 1.0, 0.3636], ["N", 0.1667, 0.1667, 0.3636], ["N", 0.3333, 0.5, 0.3636], ["N", 0.5, 0.8333, 0.3636], ["N", 0.5, 0.3333, 0.3636], ["N", 0.6667, 0.6667, 0.3636], ["N", 0.8333, 1.0, 0.3636], ["N", 0.6667, 0.1667, 0.3636], ["N", 0.8333, 0.5, 0.3636], ["N", 0.0, 0.8333, 0.3636], ["N", 1.0, 0.3333, 0.3636], ["H", 0.3333, 1.0, 0.3418], ["H", 0.1667, 0.1667, 0.3418], ["H", 0.3333, 0.5, 0.3418], ["H", 0.5, 0.8333, 0.3418], ["H", 0.6667, 0.6667, 0.3418], ["H", 0.6667, 0.1667, 0.3418], ["H", 0.8333, 0.5, 0.3418], ["H", 0.0, 0.8333, 0.3418], ["H", 1.0, 0.3333, 0.3418], ["Ga", 0.0065, 0.5018, 0.9994], ["Ga", 0.169, 0.8331, 0.9981], ["Ga", 0.995, 0.9923, 0.0001], ["Ga", 0.1715, 0.3348, 0.0007], ["Ga", 0.3349, 0.6657, 0.9987], ["Ga", 0.3423, 0.1688, 0.0021], ["Ga", 0.507, 0.5022, 0.9992], ["Ga", 0.6649, 0.8344, 0.0017], ["Ga", 0.498, 0.9996, 0.9987], ["Ga", 0.6699, 0.3326, 0.9993], ["Ga", 0.8342, 0.6638, 0.0026], ["Ga", 0.8428, 0.1685, 0.9992], ["N", 0.1698, 0.6676, 0.0131], ["N", 0.3335, 0.9972, 0.0147], ["N", 0.1676, 0.1635, 0.0125], ["N", 0.3385, 0.5005, 0.0132], ["N", 0.4985, 0.8333, 0.0137], ["N", 0.5084, 0.3386, 0.0142], ["N", 0.6683, 0.6687, 0.0145], ["N", 0.8332, 0.0003, 0.0144], ["N", 0.6706, 0.1657, 0.0117], ["N", 0.8379, 0.4981, 0.0137], ["N", 0.0025, 0.8312, 0.0137], ["N", 0.0068, 0.3369, 0.0141], ["Ga", 0.1672, 0.6671, 0.0548], ["Ga", 0.3331, 0.9985, 0.0556], ["Ga", 0.1665, 0.1661, 0.0551], ["Ga", 0.3344, 0.5006, 0.0551], ["Ga", 0.4992, 0.8334, 0.0552], ["Ga", 0.5018, 0.3349, 0.0556], ["Ga", 0.6662, 0.6667, 0.0558], ["Ga", 0.8332, 0.0004, 0.0557], ["Ga", 0.6669, 0.1661, 0.0545], ["Ga", 0.8342, 0.4993, 0.0554], ["Ga", 0.0013, 0.8335, 0.0554], ["Ga", 0.0009, 0.3342, 0.0555], ["N", 0.0, 0.5, 0.0691], ["N", 0.1667, 0.8333, 0.0691], ["N", 0.0, 0.0, 0.0691], ["N", 0.1667, 0.3333, 0.0691], ["N", 0.3333, 0.6667, 0.0691], ["N", 0.3333, 0.1667, 0.0691], ["N", 0.5, 0.5, 0.0691], ["N", 0.6667, 0.8333, 0.0691], ["N", 0.5, 0.0, 0.0691], ["N", 0.6667, 0.3333, 0.0691], ["N", 0.8333, 0.6667, 0.0691], ["N", 0.8333, 0.1667, 0.0691], ["Ga", 0.0, 0.5, 0.1109], ["Ga", 0.1667, 0.8333, 0.1109], ["Ga", 0.0, 0.0, 0.1109], ["Ga", 0.1667, 0.3333, 0.1109], ["Ga", 0.3333, 0.6667, 0.1109], ["Ga", 0.3333, 0.1667, 0.1109], ["Ga", 0.5, 0.5, 0.1109], ["Ga", 0.6667, 0.8333, 0.1109], ["Ga", 0.5, 0.0, 0.1109], ["Ga", 0.6667, 0.3333, 0.1109], ["Ga", 0.8333, 0.6667, 0.1109], ["Ga", 0.8333, 0.1667, 0.1109], ["N", 0.1667, 0.6667, 0.1246], ["N", 0.3333, 1.0, 0.1246], ["N", 0.1667, 0.1667, 0.1246], ["N", 0.3333, 0.5, 0.1246], ["N", 0.5, 0.8333, 0.1246], ["N", 0.5, 0.3333, 0.1246], ["N", 0.6667, 0.6667, 0.1246], ["N", 0.8333, 1.0, 0.1246], ["N", 0.6667, 0.1667, 0.1246], ["N", 0.8333, 0.5, 0.1246], ["N", 0.0, 0.8333, 0.1246], ["N", 1.0, 0.3333, 0.1246], ["Ga", 0.1667, 0.6667, 0.1664], ["Ga", 0.3333, 1.0, 0.1664], ["Ga", 0.1667, 0.1667, 0.1664], ["Ga", 0.3333, 0.5, 0.1664], ["Ga", 0.5, 0.8333, 0.1664], ["Ga", 0.5, 0.3333, 0.1664], ["Ga", 0.6667, 0.6667, 0.1664], ["Ga", 0.8333, 1.0, 0.1664], ["Ga", 0.6667, 0.1667, 0.1664], ["Ga", 0.8333, 0.5, 0.1664], ["Ga", 0.0, 0.8333, 0.1664], ["Ga", 1.0, 0.3333, 0.1664], ["N", 0.0, 0.5, 0.18], ["N", 0.1667, 0.8333, 0.18], ["N", 0.0, 0.0, 0.18], ["N", 0.1667, 0.3333, 0.18], ["N", 0.3333, 0.6667, 0.18], ["N", 0.3333, 0.1667, 0.18], ["N", 0.5, 0.5, 0.18], ["N", 0.6667, 0.8333, 0.18], ["N", 0.5, 0.0, 0.18], ["N", 0.6667, 0.3333, 0.18], ["N", 0.8333, 0.6667, 0.18], ["N", 0.8333, 0.1667, 0.18], ["Ga", 0.0, 0.5, 0.2218], ["Ga", 0.1667, 0.8333, 0.2218], ["Ga", 0.0, 0.0, 0.2218], ["Ga", 0.1667, 0.3333, 0.2218], ["Ga", 0.3333, 0.6667, 0.2218], ["Ga", 0.3333, 0.1667, 0.2218], ["Ga", 0.5, 0.5, 0.2218], ["Ga", 0.6667, 0.8333, 0.2218], ["Ga", 0.5, 0.0, 0.2218], ["Ga", 0.6667, 0.3333, 0.2218], ["Ga", 0.8333, 0.6667, 0.2218], ["Ga", 0.8333, 0.1667, 0.2218], ["N", 0.1667, 0.6667, 0.2355], ["N", 0.3333, 1.0, 0.2355], ["N", 0.1667, 0.1667, 0.2355], ["N", 0.3333, 0.5, 0.2355], ["N", 0.5, 0.8333, 0.2355], ["N", 0.5, 0.3333, 0.2355], ["N", 0.6667, 0.6667, 0.2355], ["N", 0.8333, 1.0, 0.2355], ["N", 0.6667, 0.1667, 0.2355], ["N", 0.8333, 0.5, 0.2355], ["N", 0.0, 0.8333, 0.2355], ["N", 1.0, 0.3333, 0.2355], ["H", 0.3333, 1.0, 0.2572], ["H", 0.1667, 0.1667, 0.2572], ["H", 0.3333, 0.5, 0.2572], ["H", 0.5, 0.8333, 0.2572], ["H", 0.6667, 0.6667, 0.2572], ["H", 0.6667, 0.1667, 0.2572], ["H", 0.8333, 0.5, 0.2572], ["H", 0.0, 0.8333, 0.2572], ["H", 1.0, 0.3333, 0.2572], ["O", 0.1408, 0.3215, 0.6369], ["O", 0.026, 0.3344, 0.6831], ["N", 0.0149, 0.7817, 0.7916], ["O", 0.446, 0.1467, 0.7941], ["N", 0.1819, 0.8358, 0.9572], ["Ga", 0.2381, 0.6535, 0.7241], ["O", 0.7383, 0.8785, 0.7433], ["O", 0.3158, 0.4575, 0.6878], ["O", 0.1888, 0.6271, 0.6848], ["O", 0.1984, 0.1013, 0.9307], ["O", 0.4785, 0.9745, 0.9593], ["Ga", 0.0356, 0.3155, 0.7227], ["N", 0.1753, 0.8207, 0.6461], ["O", 0.6951, 0.0488, 0.862], ["Ga", 0.4503, 0.2831, 0.7697], ["O", 0.2037, 0.4421, 0.8484], ["Ta", 0.5711, 0.8174, 0.7147], ["Ga", 0.6275, 0.4876, 0.6537], ["Ga", 0.1077, 0.8034, 0.8306], ["O", 0.57, 0.3967, 0.9058], ["Ga", 0.6555, 0.9988, 0.6581], ["O", 0.8077, 0.563, 0.7459], ["O", 0.2801, 0.2238, 0.8751], ["O", 0.6516, 0.8272, 0.9613], ["O", 0.6027, 0.4499, 0.6919], ["O", 0.5688, 0.4196, 0.7945], ["O", 0.7109, 0.1917, 0.7877], ["O", 0.0084, 0.5019, 0.6381], ["Ga", 0.1805, 0.8404, 0.7669], ["Ta", 0.4693, 0.3378, 0.8708], ["O", 0.126, 0.6419, 0.8303], ["O", 0.5914, 0.2871, 0.7462], ["Ta", 0.8294, 0.6212, 0.785], ["Ga", 0.7389, 0.867, 0.7838], ["N", 0.4918, 0.5053, 0.8505], ["O", 0.8048, 0.6577, 0.9635], ["Ta", 0.8632, 0.1868, 0.8774], ["N", 0.2169, 0.6953, 0.9008], ["O", 0.1622, 0.472, 0.741], ["Ga", 0.8904, 0.194, 0.7849], ["O", 0.7164, 0.3632, 0.9597], ["O", 0.3031, 0.9077, 0.8494], ["N", 0.3527, 0.3358, 0.7448], ["Ta", 0.0618, 0.1513, 0.9409], ["Ta", 0.7103, 0.5026, 0.9339], ["O", 0.5114, 0.4994, 0.9593], ["O", 0.754, 0.7028, 0.9137], ["O", 0.3554, 0.4967, 0.9055], ["O", 0.3791, 0.005, 0.9052], ["Ta", 0.2275, 0.1534, 0.7286], ["Ga", 0.1073, 0.0917, 0.8617], ["Ga", 0.8399, 0.3584, 0.6574], ["Ga", 0.2006, 0.4005, 0.8089], ["Ga", 0.3611, 0.0762, 0.8299], ["O", 0.7459, 0.8179, 0.8554], ["Ga", 0.6329, 0.294, 0.8108], ["N", 0.0208, 0.3646, 0.8005], ["O", 0.9017, 0.3542, 0.8594], ["O", 0.6854, 0.3648, 0.6386], ["Ga", 0.5334, 0.5552, 0.8097], ["O", 0.1667, 0.7602, 0.7331], ["N", 0.8167, 0.4706, 0.8099], ["Ga", 0.6253, 0.8794, 0.8445], ["N", 0.3683, 0.556, 0.7936], ["N", 0.7089, 0.6926, 0.795], ["O", 0.0209, 0.5046, 0.9587], ["Ga", 0.9593, 0.1595, 0.6598], ["O", 0.5672, 0.9786, 0.737], ["N", 0.8829, 0.5101, 0.6855], ["O", 0.4053, 0.1675, 0.966], ["N", 0.4302, 0.7458, 0.8506], ["Ga", 0.4974, 0.8291, 0.944], ["Ga", 0.3905, 0.7427, 0.8061], ["Ga", 0.1743, 0.6685, 0.9404], ["N", 0.3356, 0.6562, 0.9574], ["O", 0.4959, 0.9787, 0.6354], ["Ga", 0.3564, 0.8229, 0.6561], ["O", 0.7164, 0.2551, 0.7072], ["Ta", 0.3119, 0.0165, 0.9409], ["O", 0.902, 0.2062, 0.9615], ["O", 0.594, 0.8695, 0.805], ["N", 0.1901, 0.0246, 0.7599], ["Ta", 0.7367, 0.4391, 0.713], ["O", 0.2863, 0.1099, 0.6354], ["N", 0.9104, 0.0326, 0.7909], ["O", 0.9854, 0.1521, 0.854], ["O", 0.9416, 0.7079, 0.8545], ["O", 0.0036, 0.9438, 0.8872], ["N", 0.4177, 0.6739, 0.7326], ["Ta", 0.856, 0.7766, 0.8775], ["O", 0.6934, 0.8626, 0.6378], ["Ta", 0.0921, 0.0466, 0.7935], ["N", 0.9992, 0.0139, 0.643], ["Ta", 0.3628, 0.5585, 0.868], ["O", 0.9796, 0.8369, 0.6816], ["Ga", 0.3455, 0.501, 0.752], ["O", 0.5159, 0.8466, 0.9055], ["N", 0.822, 0.0093, 0.6855], ["Ga", 0.8695, 0.3402, 0.9426], ["Ta", 0.1531, 0.987, 0.6607], ["O", 0.8033, 0.2436, 0.9102], ["N", 0.0647, 0.1568, 0.7234], ["O", 0.322, 0.6509, 0.6375], ["O", 0.4806, 0.4818, 0.6366], ["Ga", 0.8018, 0.8124, 0.9475], ["Ga", 0.3568, 0.5018, 0.9446], ["O", 0.6721, 0.7356, 0.6931], ["Ta", 0.6699, 0.1636, 0.7454], ["N", 0.5009, 0.8697, 0.6828], ["Ga", 0.869, 0.0394, 0.7247], ["N", 0.9545, 0.9772, 0.9601], ["O", 0.2026, 0.2373, 0.8], ["Ta", 0.9734, 0.4663, 0.8266], ["O", 0.9891, 0.1681, 0.9075], ["N", 0.5248, 0.239, 0.8463], ["O", 0.2567, 0.0796, 0.6935], ["N", 0.8108, 0.1797, 0.642], ["N", 0.1538, 0.0062, 0.8306], ["O", 0.8573, 0.5221, 0.9156], ["Ga", 0.0422, 0.649, 0.6668], ["O", 0.7876, 0.6677, 0.6407], ["Ta", 0.3641, 0.8431, 0.8837], ["Ta", 0.8155, 0.8341, 0.6668], ["Ta", 0.2124, 0.4795, 0.663], ["O", 0.1965, 0.3315, 0.96], ["O", 0.3075, 0.8336, 0.7916], ["N", 0.8652, 0.2002, 0.7435]]}, "definitions": "The barrier for holes is the channel's valence edge less the insulator's, and that for electrons is the insulator's conduction edge less the channel's. By our own rule, the glass's valence edge passes over one filled level for every 20 anions, which in oxides usually puts it 0.2 to 0.7 eV under the highest, and with nitrogen can put it further. Its conduction edge passes over up to as many empty levels that are spread over fewer than ten atoms.", "run_times": ["r²SCAN and HSE06 on the channel's crystal (4 atoms): 11 s on 16 vCPUs (Intel Xeon).", "melt, quench and vibrations of the glass with PET-MAD, 6 runs (114 atoms): 1,334 to 2,526 s each on 4 vCPUs (AMD EPYC, Intel Xeon).", "r²SCAN relaxation of the glass in the DFT code, 6 runs (114 atoms): 153 to 945 s each on 16 vCPUs (Intel Xeon).", "levels of the glass in the DFT code, once with HSE06 and twice with dielectric-dependent PBE0, 6 runs (114 atoms): 460 to 992 s each on 16 vCPUs (Intel Xeon).", "melt and quench of the insulator on the channel with PET-MAD, 10 runs (295 atoms): 1,318 to 2,660 s each on 16 vCPUs (AMD EPYC).", "r²SCAN relaxation of the stack in the DFT code, 10 runs (385 atoms): 457 to 805 s each on 16 vCPUs (Intel Xeon)."]}